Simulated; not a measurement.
{"material": "WN on AlGaN₂(10-10)", "family": "contacts to nitride semiconductors", "design": {"semiconductor": "AlGaN2", "face": "(10-10)", "contact": "WN"}, "name": "WN on AlGaN₂(10-10)", "semiconductor": "AlGaN2", "semiconductor_face": "(10-10)", "contact": "WN", "contact_structure": "WC type", "contact_space_group": "P-6m2", "spin": "none, so any magnetic order is left out", "terminating_element": null, "segregated_element": null, "method": "Periodic cells of alternating semiconductor and contact, each with two interfaces and its own orientation of the contact, which takes the strain. The learned potential PET-MAD chose each cell's endings and arrangement. Our DFT code then relaxed all but the semiconductor's middle in r²SCAN (PAW, 480 eV). A barrier joins r²SCAN's Fermi level to the bulk's HSE06 band edges through the electrostatic potential in that middle, with spin–orbit coupling in the valence edge. It is the named face's, and the interface energy is the mean of that face's and the opposite one's. The interface energy is against the bulk semiconductor and the strained contact, whose strain energy is the learned potential's, at the chemical potentials given, which are in the middle of any range that is left free, and against the pure element for any added atoms. That with no reservoir has each cell at the potentials that favour it least, of those that the two crystals allow with the difference between the two mixed elements held as given. A relaxation has settled once its forces are under 0.12 eV/Å and the next step promises under 0.03 eV, or once they are under 0.35 eV/Å and two steps have gained under 0.03 eV.", "check_against_measurements": {"summary": "This method failed its comparison with measurements on such contacts. Against published electron barriers of 13 contacts on GaN and AlN, it was 1.16 eV off (root mean square), though studies of n-type and p-type layers differ by more than that among themselves. Within one study, the difference between two contacts was 1.00 eV off, which is worse than the 0.42 eV of predicting none. AlGaN₂, BN, most compounds and interface energies are unchecked. That comparison came before the search was made to favour stoichiometric faces, and a rerun of most of its cases was still worse than predicting none. The calculated gaps of GaN and AlN are 3.15 and 5.61 eV, against a measured 3.43 (Liu et al., MRS Proceedings) and 6.02 (Physical Review B 82, 075208, 2010). So these values are this method's, and aren't known to be a real contact's.", "properties": {}}, "notes": ["this face is nonpolar, but the ordered crystal's two sides differ, so the barrier is one side's, and is rough, as the potential's slope in the semiconductor's middle is followed in a straight line to the face", "every interface is clean and at 0 K; the search lets the outer 3 to 4 Å of each crystal mix, which for a reactive metal can take up most or all of the contact, as that may be only 11 Å thick", "the search is short and can miss the lowest arrangement, and the barriers have no image lowering or band bending", "the k-mesh is shifted to leave out the zone's centre, so states at a band's very edge aren't sampled; a negative barrier means that the Fermi level lies in the band, and its size is rough", "VASP supplied the band edges' small steps from the k-mesh to the true extrema, and the spin–orbit shift", "the two mixed elements' chemical potentials differ as the energies of formation of AlN and GaN do, or as nearly as the contact allows", "AlGaN₂ is an ordered crystal, which stands for the alloy with equal parts"], "electron_barrier_eV": 1.61, "hole_barrier_eV": 2.57, "hse06_band_gap_eV": 4.18, "interface_energy_J_per_m2": 0.53, "interface_energy_with_no_reservoir_J_per_m2": 0.63, "values_are": "means over the cells", "cells_without_a_result": 0, "barrier_standard_error_eV": 0.27, "barrier_standard_error_is": "from these cells' scatter", "chemical_potentials_against_the_elements_eV": {"Al": -3.09, "Ga": -1.14, "N": -0.16, "W": -0.16}, "cells": [{"contact_face": "(11-21)", "contact_strains_percent": [3.2, -2.5], "area_angstrom2": 32.1, "formula": "Al18Ga18N58W18", "electron_barrier_eV": 1.88, "hole_barrier_eV": 2.3, "interface_energy_J_per_m2": 0.25, "rough_electron_barrier_at_the_opposite_face_eV": 2.21, "k_mesh": [6, 4, 1], "largest_force_eV_per_angstrom": 0.117, "relaxation_settled": true, "thickest_mixed_layer_angstrom": 1.3, "contact_atoms": 36, "contact_atoms_over_3.6_angstrom_from_the_semiconductors": 22, "structure_from_the_learned_potential": {"lattice_angstrom": [[0.0, 5.098, 0.0], [-6.291, 0.0, 0.0], [2.066, 0.517, 39.351]], "species": ["N", "N", "W", "W", "N", "N", "W", "N", "N", "N", "W", "Ga", "N", "Ga", "N", "N", "Al", "N", "Al", "Ga", "N", "Ga", "N", "N", "Al", "Al", "N", "N", "Ga", "N", "Ga", "Al", "N", "Al", "N", "Ga", "N", "Ga", "N", "Al", "N", "Al", "N", "Ga", "N", "Ga", "N", "Al", "N", "Al", "N", "Ga", "N", "Ga", "N", "Al", "N", "Al", "N", "Ga", "N", "Ga", "N", "Al", "N", "Al", "N", "Ga", "N", "Ga", "N", "Al", "Al", "N", "N", "Ga", "N", "N", "Ga", "N", "Al", "Al", "N", "N", "N", "W", "N", "W", "W", "N", "N", "W", "W", "N", "N", "W", "N", "N", "W", "W", "N", "N", "W", "W", "N", "N", "W", "W", "N", "N", "W", "W"], "cartesian_positions_angstrom": [[-3.617, 1.16, -18.08], [-0.529, 3.73, -18.014], [-1.825, 0.268, -17.342], [-4.976, 2.906, -17.182], [0.047, 1.202, -16.877], [-3.0, 3.636, -16.867], [-1.244, 2.767, -16.093], [-2.286, 1.127, -15.594], [-5.71, 3.437, -15.576], [-1.73, 3.282, -14.138], [-1.676, 0.115, -14.098], [-5.92, 2.593, -13.294], [-0.179, 0.684, -13.163], [-3.416, 2.577, -13.19], [-3.027, 0.58, -12.985], [-6.277, 3.223, -11.434], [-0.01, 5.114, -11.36], [-3.155, 3.201, -11.345], [-3.145, 5.076, -11.231], [-1.556, 2.54, -10.499], [-4.742, 0.587, -10.433], [-4.733, 2.557, -10.438], [-1.554, 0.579, -10.405], [-1.564, 3.205, -8.655], [-4.731, 5.107, -8.607], [-1.562, 5.1, -8.604], [-4.726, 3.212, -8.628], [-3.148, 0.58, -7.72], [-3.139, 2.547, -7.732], [-6.291, 0.583, -7.701], [-0.007, 2.546, -7.716], [-6.29, 0.008, -5.89], [-6.292, 3.211, -5.904], [-3.146, 0.008, -5.9], [-3.145, 3.209, -5.913], [-1.573, 2.55, -4.994], [-1.573, 0.584, -4.994], [-4.718, 2.55, -4.994], [-4.718, 0.584, -4.994], [-4.718, 0.012, -3.178], [-4.718, 3.217, -3.178], [-1.573, 0.012, -3.178], [-1.573, 3.217, -3.178], [-6.291, 2.55, -2.27], [-6.291, 0.584, -2.27], [-3.145, 2.55, -2.27], [-3.145, 0.584, -2.27], [-3.145, 0.012, -0.454], [-3.145, 3.217, -0.454], [-6.291, 0.012, -0.454], [-6.291, 3.217, -0.454], [-4.718, 2.55, 0.454], [-4.718, 0.584, 0.454], [-1.573, 2.55, 0.454], [-1.573, 0.584, 0.454], [-1.573, 0.012, 2.27], [-1.573, 3.217, 2.27], [-4.718, 0.012, 2.27], [-4.718, 3.217, 2.27], [-3.145, 2.55, 3.178], [-3.145, 0.584, 3.178], [-6.291, 2.55, 3.178], [-6.291, 0.584, 3.178], [-6.291, 0.012, 4.994], [-6.291, 3.217, 4.994], [-3.145, 0.012, 4.994], [-3.145, 3.217, 4.994], [-1.58, 2.554, 5.898], [-1.572, 0.588, 5.91], [-4.713, 2.549, 5.886], [-4.717, 0.587, 5.906], [-1.565, 5.111, 7.713], [-4.71, 5.104, 7.712], [-4.71, 3.214, 7.704], [-1.596, 3.215, 7.743], [-0.003, 2.523, 8.56], [-6.281, 0.576, 8.625], [-3.134, 0.6, 8.627], [-3.162, 2.56, 8.658], [-6.193, 3.221, 10.33], [-3.105, 0.094, 10.436], [-6.283, 5.13, 10.455], [-3.415, 3.308, 10.492], [-4.67, 0.782, 11.284], [-1.538, 0.614, 11.288], [-4.852, 2.709, 11.482], [-5.936, 4.022, 12.734], [-1.665, 0.43, 13.149], [-4.212, 5.026, 13.357], [-2.355, 3.818, 13.75], [-5.394, 1.626, 13.876], [-3.431, 2.27, 14.372], [-0.387, 3.277, 14.419], [-1.543, 1.546, 15.031], [-4.84, 4.139, 15.117], [-5.987, 0.74, 15.651], [-0.905, 4.202, 16.294], [-4.148, 1.64, 16.34], [-5.302, 3.378, 16.913], [-2.196, 0.798, 16.949], [-0.337, 1.697, 17.553], [-3.514, 4.262, 17.603], [-4.724, 0.826, 18.198], [-1.612, 3.389, 18.125], [-6.003, 4.25, 18.817], [-2.839, 1.727, 18.796], [-4.106, 3.412, 19.464], [-0.984, 0.847, 19.434], [-5.366, 1.697, 20.049], [-2.234, 4.266, 20.068], [-3.485, 0.866, 20.779], [-0.372, 3.366, 20.682]]}, "structure_relaxed_in_r2scan": {"lattice_angstrom": [[0.0, 5.098, 0.0], [-6.291, 0.0, 0.0], [2.132, 0.421, 39.416]], "species": ["N", "N", "W", "W", "N", "N", "W", "N", "N", "N", "W", "Ga", "N", "Ga", "N", "N", "Al", "N", "Al", "Ga", "N", "Ga", "N", "N", "Al", "Al", "N", "N", "Ga", "N", "Ga", "Al", "N", "Al", "N", "Ga", "N", "Ga", "N", "Al", "N", "Al", "N", "Ga", "N", "Ga", "N", "Al", "N", "Al", "N", "Ga", "N", "Ga", "N", "Al", "N", "Al", "N", "Ga", "N", "Ga", "N", "Al", "N", "Al", "N", "Ga", "N", "Ga", "N", "Al", "Al", "N", "N", "Ga", "N", "N", "Ga", "N", "Al", "Al", "N", "N", "N", "W", "N", "W", "W", "N", "N", "W", "W", "N", "N", "W", "N", "N", "W", "W", "N", "N", "W", "W", "N", "N", "W", "W", "N", "N", "W", "W"], "cartesian_positions_angstrom": [[-3.668, 1.142, -18.12], [-0.614, 3.688, -18.005], [-1.859, 0.255, -17.394], [-5.03, 2.936, -17.198], [-0.009, 1.204, -16.931], [-3.03, 3.62, -16.898], [-1.275, 2.735, -16.144], [-2.288, 1.096, -15.625], [-5.708, 3.404, -15.573], [-1.776, 3.291, -14.161], [-1.705, 0.112, -14.1], [-5.881, 2.562, -13.267], [-0.205, 0.682, -13.152], [-3.399, 2.574, -13.188], [-3.062, 0.589, -12.989], [-6.279, 3.23, -11.424], [-0.014, 5.118, -11.362], [-3.145, 3.21, -11.338], [-3.148, 5.085, -11.241], [-1.552, 2.543, -10.497], [-4.744, 0.596, -10.427], [-4.729, 2.562, -10.444], [-1.559, 0.586, -10.4], [-1.564, 3.207, -8.648], [-4.732, 5.111, -8.612], [-1.564, 5.103, -8.608], [-4.724, 3.216, -8.625], [-3.149, 0.585, -7.715], [-3.139, 2.549, -7.734], [-6.292, 0.588, -7.697], [-0.005, 2.548, -7.719], [-6.29, 0.008, -5.894], [-6.292, 3.211, -5.899], [-3.146, 0.008, -5.903], [-3.144, 3.209, -5.908], [-1.573, 2.55, -4.994], [-1.573, 0.584, -4.994], [-4.718, 2.55, -4.994], [-4.718, 0.584, -4.994], [-4.718, 0.012, -3.178], [-4.718, 3.217, -3.178], [-1.573, 0.012, -3.178], [-1.573, 3.217, -3.178], [-6.291, 2.55, -2.27], [-6.291, 0.584, -2.27], [-3.145, 2.55, -2.27], [-3.145, 0.584, -2.27], [-3.145, 0.012, -0.454], [-3.145, 3.217, -0.454], [-6.291, 0.012, -0.454], [-6.291, 3.217, -0.454], [-4.718, 2.55, 0.454], [-4.718, 0.584, 0.454], [-1.573, 2.55, 0.454], [-1.573, 0.584, 0.454], [-1.573, 0.012, 2.27], [-1.573, 3.217, 2.27], [-4.718, 0.012, 2.27], [-4.718, 3.217, 2.27], [-3.145, 2.55, 3.178], [-3.145, 0.584, 3.178], [-6.291, 2.55, 3.178], [-6.291, 0.584, 3.178], [-6.291, 0.012, 4.994], [-6.291, 3.217, 4.994], [-3.145, 0.012, 4.994], [-3.145, 3.217, 4.994], [-1.581, 2.553, 5.903], [-1.573, 0.589, 5.907], [-4.712, 2.546, 5.889], [-4.716, 0.587, 5.904], [-1.574, 5.114, 7.724], [-4.707, 5.106, 7.724], [-4.7, 3.216, 7.684], [-1.596, 3.218, 7.73], [0.004, 2.531, 8.547], [-6.288, 0.587, 8.616], [-3.134, 0.606, 8.641], [-3.159, 2.564, 8.668], [-6.185, 3.252, 10.286], [-3.112, 0.086, 10.476], [-6.308, 5.139, 10.449], [-3.386, 3.318, 10.459], [-4.715, 0.781, 11.292], [-1.535, 0.534, 11.365], [-4.852, 2.736, 11.452], [-5.902, 3.843, 12.752], [-1.746, 0.269, 13.216], [-4.308, 5.08, 13.305], [-2.335, 3.598, 13.662], [-5.52, 1.484, 13.92], [-3.472, 2.159, 14.458], [-0.4, 3.125, 14.437], [-1.601, 1.428, 15.02], [-4.872, 4.014, 15.109], [-6.056, 0.618, 15.686], [-0.957, 4.053, 16.292], [-4.21, 1.535, 16.395], [-5.337, 3.266, 16.948], [-2.224, 0.686, 16.994], [-0.352, 1.588, 17.599], [-3.552, 4.131, 17.624], [-4.746, 0.725, 18.209], [-1.635, 3.284, 18.142], [-6.004, 4.133, 18.844], [-2.861, 1.621, 18.874], [-4.113, 3.335, 19.516], [-0.98, 0.767, 19.455], [-5.377, 1.573, 20.084], [-2.215, 4.141, 20.062], [-3.478, 0.772, 20.805], [-0.37, 3.262, 20.715]]}}, {"contact_face": "(11-21)", "contact_strains_percent": [3.2, -2.5], "area_angstrom2": 32.1, "formula": "Al18Ga19N56W18", "electron_barrier_eV": 1.34, "hole_barrier_eV": 2.84, "interface_energy_J_per_m2": 0.81, "rough_electron_barrier_at_the_opposite_face_eV": 1.73, "k_mesh": [6, 4, 1], "largest_force_eV_per_angstrom": 0.116, "relaxation_settled": true, "thickest_mixed_layer_angstrom": 0.0, "contact_atoms": 36, "contact_atoms_over_3.6_angstrom_from_the_semiconductors": 22, "structure_from_the_learned_potential": {"lattice_angstrom": [[0.0, 5.098, 0.0], [-6.291, 0.0, 0.0], [2.064, 2.506, 38.466]], "species": ["N", "N", "W", "W", "N", "N", "W", "W", "N", "N", "W", "N", "Ga", "Ga", "N", "Al", "N", "N", "Al", "Ga", "N", "Ga", "N", "N", "Al", "N", "Al", "N", "Ga", "N", "Ga", "Al", "N", "Al", "N", "Ga", "N", "Ga", "N", "Al", "N", "Al", "N", "Ga", "N", "Ga", "N", "Al", "N", "Al", "N", "Ga", "N", "Ga", "N", "Al", "N", "Al", "N", "Ga", "N", "Ga", "N", "Al", "N", "Al", "N", "Ga", "N", "Ga", "N", "Al", "Al", "N", "N", "N", "Ga", "N", "Ga", "Al", "N", "Al", "N", "N", "N", "Ga", "W", "W", "N", "N", "W", "N", "N", "W", "W", "N", "N", "W", "W", "N", "N", "W", "W", "N", "N", "W", "W", "N", "N", "W", "W"], "cartesian_positions_angstrom": [[-4.628, 2.216, -17.444], [-1.444, 4.765, -17.422], [-3.335, 0.588, -16.851], [-0.206, 3.093, -16.707], [-2.116, 2.245, -16.204], [-5.304, 4.782, -16.18], [-3.916, 3.157, -15.535], [-0.817, 0.536, -15.41], [-2.771, 4.838, -15.109], [-5.766, 2.258, -14.878], [-4.441, 0.627, -14.242], [-0.03, 5.116, -13.512], [-0.444, 3.138, -13.358], [-2.842, 2.672, -13.156], [-3.477, 0.818, -12.75], [-6.284, 5.091, -11.417], [-6.273, 3.193, -11.431], [-3.132, 3.252, -11.32], [-3.165, 5.103, -11.152], [-4.727, 2.536, -10.486], [-1.527, 0.588, -10.451], [-1.538, 2.55, -10.45], [-4.788, 0.579, -10.394], [-4.725, 3.203, -8.651], [-1.549, 5.104, -8.609], [-1.56, 3.21, -8.639], [-4.748, 5.096, -8.591], [-3.144, 0.577, -7.736], [-3.147, 2.547, -7.733], [-0.008, 0.582, -7.69], [-6.285, 2.544, -7.712], [-6.292, 0.006, -5.882], [-6.29, 3.211, -5.904], [-3.144, 0.008, -5.902], [-3.146, 3.209, -5.917], [-1.573, 2.55, -4.994], [-1.573, 0.584, -4.994], [-4.718, 2.55, -4.994], [-4.718, 0.584, -4.994], [-4.718, 0.012, -3.178], [-4.718, 3.217, -3.178], [-1.573, 0.012, -3.178], [-1.573, 3.217, -3.178], [-6.291, 2.55, -2.27], [-6.291, 0.584, -2.27], [-3.145, 2.55, -2.27], [-3.145, 0.584, -2.27], [-3.145, 0.012, -0.454], [-3.145, 3.217, -0.454], [-6.291, 0.012, -0.454], [-6.291, 3.217, -0.454], [-4.718, 2.55, 0.454], [-4.718, 0.584, 0.454], [-1.573, 2.55, 0.454], [-1.573, 0.584, 0.454], [-1.573, 0.012, 2.27], [-1.573, 3.217, 2.27], [-4.718, 0.012, 2.27], [-4.718, 3.217, 2.27], [-3.145, 2.55, 3.178], [-3.145, 0.584, 3.178], [-6.291, 2.55, 3.178], [-6.291, 0.584, 3.178], [-6.291, 0.012, 4.994], [-6.291, 3.217, 4.994], [-3.145, 0.012, 4.994], [-3.145, 3.217, 4.994], [-1.56, 2.552, 5.892], [-1.558, 0.588, 5.898], [-4.733, 2.555, 5.897], [-4.731, 0.589, 5.906], [-1.523, 5.106, 7.681], [-4.758, 5.111, 7.691], [-1.538, 3.215, 7.752], [-4.769, 3.216, 7.764], [-3.126, 0.6, 8.461], [-3.152, 2.533, 8.516], [-0.006, 0.576, 8.714], [-0.019, 2.544, 8.754], [-3.168, 5.138, 10.175], [-3.177, 3.204, 10.341], [-6.224, 5.136, 10.566], [-0.065, 3.219, 10.738], [-4.56, 0.667, 11.151], [-1.668, 0.226, 11.361], [-4.729, 2.554, 11.6], [-1.899, 3.319, 11.746], [-3.182, 0.552, 12.866], [-2.01, 2.27, 13.441], [-4.893, 4.81, 13.581], [-3.852, 3.166, 14.074], [-2.582, 4.78, 14.73], [-5.633, 2.312, 14.82], [-1.276, 3.02, 15.262], [-4.508, 0.547, 15.315], [-3.16, 2.198, 15.967], [-0.008, 4.746, 16.028], [-5.082, 3.08, 16.623], [-1.914, 0.5, 16.543], [-3.814, 4.754, 17.234], [-0.691, 2.174, 17.196], [-5.717, 0.497, 17.878], [-2.543, 3.043, 17.834], [-4.443, 2.187, 18.497], [-1.302, 4.73, 18.499], [-0.033, 3.049, 19.12], [-3.182, 0.488, 19.142], [-5.061, 4.733, 19.78], [-1.923, 2.184, 19.753], [-0.646, 0.485, 20.405], [-3.823, 3.038, 20.426]]}, "structure_relaxed_in_r2scan": {"lattice_angstrom": [[0.0, 5.098, 0.0], [-6.291, 0.0, 0.0], [2.022, 2.487, 38.491]], "species": ["N", "N", "W", "W", "N", "N", "W", "W", "N", "N", "W", "N", "Ga", "Ga", "N", "Al", "N", "N", "Al", "Ga", "N", "Ga", "N", "N", "Al", "N", "Al", "N", "Ga", "N", "Ga", "Al", "N", "Al", "N", "Ga", "N", "Ga", "N", "Al", "N", "Al", "N", "Ga", "N", "Ga", "N", "Al", "N", "Al", "N", "Ga", "N", "Ga", "N", "Al", "N", "Al", "N", "Ga", "N", "Ga", "N", "Al", "N", "Al", "N", "Ga", "N", "Ga", "N", "Al", "Al", "N", "N", "N", "Ga", "N", "Ga", "Al", "N", "Al", "N", "N", "N", "Ga", "W", "W", "N", "N", "W", "N", "N", "W", "W", "N", "N", "W", "W", "N", "N", "W", "W", "N", "N", "W", "W", "N", "N", "W", "W"], "cartesian_positions_angstrom": [[-4.628, 2.214, -17.458], [-1.423, 4.757, -17.459], [-3.329, 0.566, -16.856], [-0.202, 3.072, -16.711], [-2.098, 2.252, -16.195], [-5.296, 4.788, -16.182], [-3.894, 3.147, -15.552], [-0.798, 0.539, -15.45], [-2.755, 4.845, -15.125], [-5.758, 2.241, -14.878], [-4.417, 0.6, -14.26], [0.001, 5.087, -13.536], [-0.452, 3.133, -13.36], [-2.831, 2.7, -13.16], [-3.474, 0.84, -12.764], [-6.281, 5.093, -11.422], [-6.271, 3.202, -11.415], [-3.139, 3.267, -11.301], [-3.171, 5.116, -11.164], [-4.726, 2.549, -10.483], [-1.532, 0.6, -10.449], [-1.541, 2.562, -10.456], [-4.789, 0.593, -10.388], [-4.726, 3.209, -8.638], [-1.551, 5.109, -8.619], [-1.56, 3.214, -8.632], [-4.749, 5.101, -8.596], [-3.145, 0.583, -7.732], [-3.147, 2.551, -7.736], [-0.009, 0.588, -7.687], [-6.286, 2.547, -7.714], [-6.293, 0.007, -5.887], [-6.29, 3.212, -5.898], [-3.144, 0.009, -5.907], [-3.145, 3.21, -5.911], [-1.573, 2.55, -4.994], [-1.573, 0.584, -4.994], [-4.718, 2.55, -4.994], [-4.718, 0.584, -4.994], [-4.718, 0.012, -3.178], [-4.718, 3.217, -3.178], [-1.573, 0.012, -3.178], [-1.573, 3.217, -3.178], [-6.291, 2.55, -2.27], [-6.291, 0.584, -2.27], [-3.145, 2.55, -2.27], [-3.145, 0.584, -2.27], [-3.145, 0.012, -0.454], [-3.145, 3.217, -0.454], [-6.291, 0.012, -0.454], [-6.291, 3.217, -0.454], [-4.718, 2.55, 0.454], [-4.718, 0.584, 0.454], [-1.573, 2.55, 0.454], [-1.573, 0.584, 0.454], [-1.573, 0.012, 2.27], [-1.573, 3.217, 2.27], [-4.718, 0.012, 2.27], [-4.718, 3.217, 2.27], [-3.145, 2.55, 3.178], [-3.145, 0.584, 3.178], [-6.291, 2.55, 3.178], [-6.291, 0.584, 3.178], [-6.291, 0.012, 4.994], [-6.291, 3.217, 4.994], [-3.145, 0.012, 4.994], [-3.145, 3.217, 4.994], [-1.559, 2.555, 5.909], [-1.557, 0.594, 5.887], [-4.733, 2.558, 5.914], [-4.729, 0.595, 5.888], [-1.517, 5.123, 7.69], [-4.752, 5.126, 7.689], [-1.533, 3.23, 7.744], [-4.765, 3.23, 7.754], [-3.126, 0.625, 8.441], [-3.146, 2.555, 8.54], [0.011, 0.604, 8.681], [-0.017, 2.572, 8.787], [-3.167, 5.172, 10.172], [-3.193, 3.242, 10.332], [-6.197, 5.154, 10.55], [-0.059, 3.25, 10.696], [-4.542, 0.683, 11.173], [-1.639, 0.296, 11.264], [-4.735, 2.557, 11.589], [-1.948, 3.379, 11.779], [-3.058, 0.375, 12.892], [-2.008, 2.276, 13.459], [-4.874, 4.787, 13.58], [-3.881, 3.117, 14.068], [-2.584, 4.732, 14.756], [-5.66, 2.26, 14.806], [-1.3, 2.991, 15.242], [-4.536, 0.495, 15.309], [-3.192, 2.156, 15.958], [-0.034, 4.745, 16.032], [-5.099, 3.043, 16.605], [-1.951, 0.465, 16.567], [-3.858, 4.733, 17.231], [-0.724, 2.157, 17.215], [-5.738, 0.447, 17.892], [-2.569, 3.02, 17.824], [-4.474, 2.174, 18.5], [-1.338, 4.698, 18.501], [-0.07, 2.989, 19.126], [-3.219, 0.437, 19.134], [-5.088, 4.706, 19.798], [-1.958, 2.16, 19.748], [-0.702, 0.437, 20.436], [-3.866, 3.014, 20.434]]}}], "notes_on_the_results": {"notes": ["the search could add or remove atoms at the chemical potentials given, as if from a reservoir, and the interface energy includes what that gained; had the two crystals been their only source, with pure elements left over or the alloy's proportions shifted, the same cells would give 0.63 J/m², or less if those elements reacted in turn"]}, "run_times": ["structure search with the learned potential PET-MAD, 6 runs (111 to 236 atoms): 520 to 1,508 s each on 16 vCPUs (AMD EPYC).", "r²SCAN relaxation in our DFT code, 2 runs (111 to 112 atoms): 152 to 201 s each on 16 vCPUs (AMD EPYC, Intel Xeon).", "r²SCAN single point in our DFT code (112 atoms): 205 s on 16 vCPUs (AMD EPYC).", "r²SCAN single point in our DFT code (111 atoms): 135 s on 16 vCPUs (AMD EPYC)."]}